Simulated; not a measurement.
{"formula": "BaGaGeH", "space_group": "P3m1", "property": "Seebeck coefficient against doping and temperature", "of": {"carriers": "holes"}, "method": {"name": "Boltzmann equation at a constant relaxation time, on HSE06's bands with spin–orbit coupling, as our own script fitted them to its levels and r²SCAN's", "program": "The DFT code and BoltzTraP2 26.3.1", "known_error": "In our tests on 16 doped crystals with gaps under 1 eV in r²SCAN, it missed 66 measured coefficients by 20 μV/K in the median, and nine in ten by under 70."}, "notes": ["BoltzTraP2 interpolated the bands from 309 k-points that symmetry leaves distinct, and misses further points near the edges by about 3 meV.", "Each mass is that of one parabolic band with as many holes and the same conductivity or Seebeck coefficient. Those are of the holes alone, and count the undoped crystal's own among them.", "The values without an axis are for grains of all orientations side by side.", "While one sign of carrier conducts, the coefficient depends on how the relaxation time changes with energy, and not on its length. The second set of values has scattering in proportion to the density of states, which in doped crystals missed measurements by more, nearly always falling short, and sometimes had the wrong sign.", "Doping only moves the Fermi level in the static crystal's bands, which is crude at 10²¹ per cm³. Phonon drag and polarons are left out, and whether the crystal can be so doped or so heated isn't calculated."], "caution": "Some of these results are doubtful; see the notes after them.", "values": {"net_doping_per_cm3": [1e+18, 1e+19, 1e+20, 1e+21], "seebeck_coefficient_microvolt_per_K": {"300 K": [348, 186, 88, 39], "600 K": [506, 318, 168, 82], "900 K": [442, 409, 237, 122]}, "seebeck_coefficient_with_scattering_by_density_of_states_microvolt_per_K": {"300 K": [232, 77, 28, 2], "600 K": [371, 186, 64, 5], "900 K": [282, 265, 109, 17]}, "seebeck_coefficient_by_axis_microvolt_per_K": {"a": {"300 K": [344, 183, 87, 38], "600 K": [504, 315, 166, 78], "900 K": [441, 406, 234, 116]}, "c": {"300 K": [394, 220, 94, 43], "600 K": [533, 340, 176, 108], "900 K": [454, 434, 259, 160]}}, "conductivity_over_relaxation_time_1e18_per_ohm_m_s": {"300 K": [0.11, 0.89, 6.5, 47], "600 K": [0.074, 0.71, 6.1, 45], "900 K": [0.072, 0.6, 5.5, 42]}, "conductivity_over_relaxation_time_by_axis_1e18_per_ohm_m_s": {"a": {"300 K": [0.15, 1.2, 8.6, 63], "600 K": [0.1, 0.96, 8.1, 60], "900 K": [0.097, 0.8, 7.3, 55]}, "c": {"300 K": [0.023, 0.23, 2.1, 15], "600 K": [0.021, 0.21, 2.0, 16], "900 K": [0.024, 0.19, 1.9, 17]}}, "undoped_seebeck_coefficient_microvolt_per_K": {"600 K": -288, "900 K": -230}, "undoped_seebeck_coefficient_with_scattering_by_density_of_states_microvolt_per_K": {"600 K": -416, "900 K": -254}, "undoped_seebeck_coefficient_by_axis_microvolt_per_K": {"a": {"600 K": -284, "900 K": -227}, "c": {"600 K": -326, "900 K": -257}}, "undoped_conductivity_over_relaxation_time_1e18_per_ohm_m_s": {"600 K": 0.0014, "900 K": 0.047}, "undoped_conductivity_over_relaxation_time_by_axis_1e18_per_ohm_m_s": {"a": {"600 K": 0.0019, "900 K": 0.063}, "c": {"600 K": 0.00041, "900 K": 0.016}}, "undoped_carriers_of_each_sign_per_cm3": {"600 K": 6800000000000000.0, "900 K": 2.7e+17}, "fermi_level_below_the_valence_band_top_eV": {"300 K": [-0.03, 0.04, 0.16, 0.41], "600 K": [-0.15, -0.03, 0.13, 0.39], "900 K": [-0.3, -0.12, 0.07, 0.35]}, "conductivity_mass_in_electron_masses": {"300 K": [0.27, 0.32, 0.44, 0.6], "600 K": [0.38, 0.4, 0.46, 0.62], "900 K": [0.47, 0.47, 0.51, 0.67]}, "seebeck_mass_in_electron_masses": {"300 K": [0.32, 0.4, 0.66, 1.3], "600 K": [0.55, 0.59, 0.78, 1.4], "900 K": [0.8, 0.81, 0.94, 1.5]}, "highest_power_factor_over_relaxation_time_1e10_W_per_m_K2_s": {"300 K": 7.1, "600 K": 30, "900 K": 63}, "doping_at_that_power_factor_per_cm3": {"300 K": 1e+21, "600 K": 1e+21, "900 K": 1e+21}, "seebeck_coefficient_at_that_power_factor_microvolt_per_K": {"300 K": 39, "600 K": 82, "900 K": 122}, "with_a_coefficient_of_at_least_100_microvolt_per_K": {"highest_power_factor_over_relaxation_time_1e10_W_per_m_K2_s": {"300 K": 4.7, "600 K": 26}, "doping_at_that_power_factor_per_cm3": {"300 K": 7e+19, "600 K": 5e+20}, "seebeck_coefficient_at_that_power_factor_microvolt_per_K": {"300 K": 100, "600 K": 100}}, "gap_of_these_bands_eV": 0.81}, "structure": {"cell": {"a": 4.326, "c": 5.252}, "sites": [["Ba", "1a", 0, 0, 0], ["Ga", "1b", "1/3", "2/3", 0.4523], ["Ge", "1c", "2/3", "1/3", 0.5525], ["H", "1b", "1/3", "2/3", 0.1246]], "relaxed_in": "r²SCAN", "starting_structure": "a calculated one from the Materials Project"}, "ground_state": {"method": "r²SCAN", "program": "dft", "energy_above_hull_meV_per_atom": 0, "magnetic_order": "none"}, "notes_on_the_results": {"notes": ["The bands are r²SCAN's, corrected by a fit to HSE06's own levels at 65 k-points. Near the edges the fit misses a point that is left out of it by about 4 meV, on average.", "The bands have a gap of 0.81 eV, against a gap of 0.50 eV in r²SCAN with spin–orbit coupling.", "Within 0.3 eV of their top, the valence bands have maxima at A (one valley) and at A (one valley, in one spin–orbit branch, 0.23 eV lower). Valleys with a barrier of under 15 meV between them count as one. Where the coupling parts the spins, a valley that is named for a point may lie beside it.", "The undoped crystal's own electrons and holes change the coefficient by 10 μV/K or more up to 10¹⁸ per cm³ at 900 K, and the second set's often at heavier doping and lower temperature too. Those values hang on the gap, and on giving electrons and holes the same relaxation time.", "The undoped values hang on the gap, and the coefficient above all on the assumption that electrons and holes have the same relaxation time. At 600 K they hold only for a perfect crystal, since a real one's defects can outnumber so few carriers. At 300 K the gap is too wide for the sums to give them.", "The highest power factor is sought among the dopings of 10¹⁷ to 10²¹ per cm³ that give the coefficient the carriers' own sign, and leave the Fermi level within 0.5 eV of the gap. At 300, 600 and 900 K it is still rising at one of those limits. At 300 and 600 K its coefficient is under 100 μV/K in size, so the carriers' own conduction of heat would leave a poor thermoelectric.", "The remaining notes are on the crystal's structure and ground state.", "At its size, the gap in r²SCAN is typically 20 to 40% too narrow, by our tests, and can be under half the real one."]}, "run_times": {"this_property": ["r²SCAN+SOC single point with band energies, 5 runs (4 atoms, 288 k-points): from 10 s (bands at 17 k-points) to 58 s (bands at 63 k-points) on 4 vCPUs, summing to 2.1 min.", "r²SCAN+SOC single point with band energies, 2 runs (4 atoms, 288 k-points): 7 s (bands at 78 k-points) and 10 s (bands at 106 k-points) on 16 vCPUs.", "Gaussian-process model of a hybrid's correction to the bands, 3 runs: 1 to 2 s each on 4 vCPUs (AMD EPYC), summing to 5 s.", "HSE06+SOC single point with band energies, 2 runs (4 atoms, 100 k-points, light settings): 44 s (bands at 20 k-points) and 1.7 min (bands at 28 k-points) on 16 vCPUs.", "BoltzTraP2, band interpolation and Boltzmann transport (4 atoms, 8 bands, 309 irreducible k-points): 39 s on 4 vCPUs (AMD EPYC).", "BoltzTraP2, band interpolation and search for valleys (4 atoms, 8 bands, 309 irreducible k-points): 43 s on 4 vCPUs (AMD EPYC).", "Together these used 58 vCPU-minutes."]}}